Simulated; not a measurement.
{"material": "amorphous Hf₁₈Ti₇Te₇₅ oxide", "nominal_atomic_percent": {"Hf": 6.0, "O": 66.67, "Te": 25.0, "Ti": 2.33}, "how_its_cells_were_made": "The learned potential PET-MAD-S 1.6 cooled 6 melts of about 100 atoms (starting temperature 3000 to 3200 K) at 66 to 71 K/ps, with its pressure corrected to DFT's, to 45% of their starting temperature, and then to 300 K in a few ps. VASP, in r²SCAN+rVV10 without spin, then relaxed each glass's atoms and volume at 0 K. Springs kept the hot anions from pairing. So fast a quench leaves more disorder than a real glass has, and the composition may really crystallise or unmix.", "cell": "Number 4 of 6. One cell's values scatter about the glass's.", "atoms_in_the_cell": {"Hf": 6, "O": 66, "Te": 25, "Ti": 2}, "structure": {"method": "A learned potential's quench, last relaxed in r²SCAN+rVV10 by our DFT code.", "cubic_cell_side_angstrom": 11.399, "positions_angstrom": {"Hf": [[10.63, 0.07, 8.71], [1.27, 0.02, 2.88], [6.62, 0.39, 4.75], [0.69, 5.65, 5.98], [7.24, 5.87, 2.51], [3.49, 7.01, 8.09]], "O": [[8.86, 4.3, 2.98], [8.45, 11.37, 11.04], [3.08, 8.73, 7.1], [8.72, 6.27, 1.1], [11.32, 3.17, 3.64], [3.6, 3.64, 0.2], [5.02, 0.8, 3.56], [4.58, 7.99, 9.41], [9.11, 1.29, 8.05], [8.35, 3.91, 7.6], [0.44, 0.98, 1.32], [4.5, 3.46, 2.73], [5.19, 6.0, 2.66], [10.89, 7.95, 3.7], [6.75, 7.94, 1.87], [7.51, 1.99, 3.67], [0.02, 7.18, 0.97], [10.81, 10.92, 6.51], [0.7, 1.22, 7.98], [6.78, 0.12, 8.7], [0.67, 3.71, 0.92], [6.76, 4.74, 4.38], [4.89, 5.7, 0.09], [1.01, 1.09, 4.73], [2.8, 11.26, 7.62], [5.09, 6.68, 6.69], [0.79, 3.64, 6.2], [8.52, 11.09, 5.24], [10.68, 11.07, 3.65], [6.69, 9.51, 10.32], [10.69, 1.45, 10.35], [4.6, 1.41, 8.2], [2.74, 5.67, 6.54], [9.35, 9.75, 8.4], [2.98, 2.13, 6.11], [5.46, 11.0, 6.19], [4.56, 8.67, 0.56], [7.07, 1.83, 6.24], [10.31, 5.38, 4.98], [8.27, 7.01, 3.86], [9.06, 8.38, 5.92], [2.16, 0.87, 10.59], [6.88, 4.23, 1.17], [6.26, 10.71, 1.36], [1.65, 7.15, 9.07], [8.45, 3.66, 10.3], [6.59, 1.83, 11.3], [1.82, 9.62, 3.79], [0.57, 7.77, 6.57], [0.55, 9.79, 1.6], [3.49, 5.2, 9.2], [10.76, 5.41, 10.51], [8.85, 5.96, 8.96], [0.74, 9.7, 8.32], [11.12, 5.71, 7.81], [1.28, 5.59, 4.01], [6.23, 5.66, 9.22], [6.77, 9.87, 3.85], [9.29, 9.01, 1.12], [2.59, 1.63, 2.82], [4.64, 11.3, 10.58], [3.07, 10.94, 1.51], [5.29, 4.04, 7.03], [10.88, 10.25, 10.49], [1.15, 3.47, 9.83], [7.38, 7.86, 8.12]], "Te": [[4.3, 1.62, 2.05], [5.86, 7.88, 10.79], [2.53, 1.85, 7.94], [4.97, 10.97, 8.02], [4.84, 4.31, 10.1], [8.01, 9.42, 7.21], [11.38, 7.68, 8.4], [7.33, 5.89, 7.72], [5.55, 9.28, 2.43], [1.18, 4.94, 10.98], [3.89, 5.01, 1.72], [8.17, 3.5, 4.61], [9.88, 4.31, 8.94], [1.05, 8.28, 2.62], [1.67, 9.88, 6.65], [8.02, 2.87, 0.57], [9.03, 8.7, 3.98], [2.97, 10.59, 11.07], [10.01, 10.8, 0.65], [10.92, 4.98, 3.21], [1.73, 2.88, 4.72], [4.53, 5.1, 5.76], [10.21, 0.67, 5.17], [9.76, 7.41, 0.09], [7.37, 2.03, 8.09]], "Ti": [[0.73, 1.97, 11.22], [6.62, 11.22, 11.01]]}}, "density": {"method": "The volume that VASP's r²SCAN+rVV10 gave after the learned potential's quench.", "known_error": "It was 4% from the measured density (root mean square) in 45 oxide glasses and dense films.", "g_per_cm3": 6.07}, "thermal_conductivity": {"method": "Calculated by the harmonic theory of Allen and Feldman, in r²SCAN+rVV10 without spin, by our plane-wave PAW DFT code. That relaxed the cell's atoms again at its volume, to 0.003 eV/Å, and found its force constants by perturbation theory, at 500 eV and Γ. They were interpolated to 4×4×4 wavevectors, with the long-ranged forces of the Born charges. A mode's diffusivity sums its couplings to the others by the heat flux, and we gave that sum's delta function a Gaussian's standard deviation of 0.99 meV, which is four spacings of the lower half of the modes. The modes have Bose–Einstein statistics, and the structure is frozen at every temperature. Anharmonicity, the long free paths of sound waves, any electrons' heat and a film's interfaces are left out.", "known_error": "It usually reads low, and it failed its check on films. For about 55 bulk oxide glasses at room temperature, it gave a median 0.8 of the measured value, and 0.65 to 1.1 for eight in ten. About a quarter of those were measured as diffusivities, which we multiplied by our own heat capacities. For 19 oxide and nitride films the median was 0.8 too, but that range was 0.5 to 1.6, and it predicted the changes between one laboratory's films no better than assuming none. In–Zn and In–Ga–Zn oxides read 0.45 to 0.75, and no oxide of Hf or Zr could be checked. Other temperatures are nearly unchecked, and the cold values can be much lower still, as Si₃N₄'s was at 100 K.", "at_300_k_w_per_m_k": 0.553, "along_x_y_and_z_at_300_k_w_per_m_k": [0.61, 0.566, 0.484], "by_temperature_w_per_m_k": {"100 K": 0.304, "150 K": 0.402, "200 K": 0.47, "250 K": 0.519, "300 K": 0.553, "400 K": 0.597, "500 K": 0.622, "600 K": 0.637}}, "dielectric_response": {"method": "Perturbation theory in r²SCAN+rVV10 by our DFT code, on a shifted 2×2×2 mesh, with the ions' part from the harmonic modes at Γ. One soft mode can dominate that part in a cell.", "known_error": "These weren't themselves checked against measurements. In 356 oxide cells both constants were a median 2% above those of a method in VASP, whose static constant erred by about 25% against measured oxides. That one was 1.6 to 1.8 times too high for five of nine films with much La or Zr, and only 0.4 to 0.6 of the four highest measured constants, those of Nb₂O₅, SrTa₂O₆, LaLuO₃ and a bismuth borate.", "electronic_dielectric_constant": 4.52, "static_dielectric_constant": 22.7, "mean_born_charges_e": {"Hf": 5.51, "O": -2.27, "Te": 4.26, "Ti": 5.09}}, "run_times": ["r²SCAN+rVV10 relaxation, perturbation theory with a field and Allen–Feldman sums in our DFT code (99 atoms): 755 s on 16 vCPUs (AMD EPYC)."]}